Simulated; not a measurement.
{"formula": "Ti8Bi2Sb", "space_group": "C2/m", "property": "Bader charges", "method": {"name": "r²SCAN, with Bader's analysis of the density", "program": "our DFT code", "known_error": "In our tests on over 100 crystals, our DFT code's and VASP's mean charges of an element differed by 0.01 e in the median, and by about 0.3 e at most, in perchlorates, where our DFT code's match a calculation with all the electrons."}, "notes": ["Sites are numbered by element in the order of the structure's list, and are given only where an element's atoms differ by 0.05 e or more.", "A Bader charge is not an oxidation state: in a salt it's usually smaller, and in an alloy it also counts how the atoms share the space.", "Our own script averages the atoms' charges, and gives any maximum of the density on a bond between two like atoms of a non-metal or metalloid to those atoms.", "Electrons between the atoms, as in an electride, count as an atom's unless the density has a maximum there.", "The values leave out spin–orbit coupling.", "The remaining notes are on the crystal's structure and ground state.", "r²SCAN can give a metal moments that are too large, or that the real one lacks, and can choose the wrong order."], "structure": {"cell": {"a": 14.135, "b": 4.638, "c": 7.148, "beta": 117.87}, "sites": [["Ti", "4i", 0.0844, 0, 0.4414], ["Ti", "4i", 0.1749, 0, 0.8956], ["Ti", "4i", 0.3557, 0, 0.8124], ["Ti", "4i", 0.4682, 0, 0.2523], ["Bi", "4i", 0.294, 0, 0.3537], ["Sb", "2a", 0, 0, 0]], "relaxed_in": "r²SCAN", "starting_structure": "a calculated one from the Alexandria database"}, "values": {"mean_charges_e": {"Ti": 0.55, "Bi": -1.39, "Sb": -1.58}, "charges_of_unlike_sites_e": {"Ti1": 0.48, "Ti2": 0.63, "Ti3": 0.57, "Ti4": 0.51}, "mean_basin_volumes_Å3": {"Ti": 14.9, "Bi": 29.7, "Sb": 28.1}}, "ground_state": {"method": "r²SCAN", "program": "our DFT code", "energy_above_hull_meV_per_atom": 57, "magnetic_order": "antiferromagnetic"}, "run_times": {"this_property": ["Our DFT code, r²SCAN single point with Bader charges (22 atoms, 210 k-points, spin-polarised): 1.9 min on 16 vCPUs (AMD EPYC)."]}}